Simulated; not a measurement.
{"series": "recombinative desorption, as the reaction changes (crystal: Si; face: (111)-2×2 with adatoms; cover of the other sites: none; site: an adatom and the nearest rest atom)", "what_changes": "the reaction", "about": "These values are gathered from the members' own records, and the series may have further members that aren't given here. A pair of members is compared in the methods that have both. The methods disagree on it if two put it in opposite orders, each by more than any stated margin, and it's otherwise too close to tell if one is within that margin. Signs are counted likewise. A percentage is null where the mean size is within the margin. Agreement between methods doesn't show that they're right.", "quantities": [{"quantity": "the reaction energy, in eV", "methods_and_checks": ["Plane-wave PAW DFT on slabs in VASP 6.6.1, with no zero-point terms. A learned potential proposed the structures, r²SCAN+rVV10 converged them, and any other method is a single point on those. This sort of step missed our check against measurements. Against 6 measured barriers to the desorption of H₂ from Si, Ge and diamond, and of HCl and HBr from Ge, with zero-point terms added and the lowest of our mechanisms for each, r²SCAN+rVV10 was off by 0.33 eV on average (15% of their mean size), and too high in 4. On the same structures the error was 0.34 eV (15%) in HSE06-D3(BJ), 0.43 eV (19%) in rev-vdW-DF2, 0.49 eV (21%) in RPBE. Of 8 differences over 0.3 eV between those cases, r²SCAN+rVV10 had the right sign in 8, and was off by 0.63 eV (39%) on average. Most of the references rest on desorption peaks with an assumed prefactor, and are uncertain by about 15%. The largest misses, on diamond, are each for one mechanism. These checks, and any counts of repeated searches, are from calculations in our DFT code, another code. On our DFT code's structures for 81 cases, VASP's barriers and energies differed from that code's by a mean 0.016 eV in r²SCAN+rVV10 (1.4% of their mean size), by 0.009 eV or less in HSE06-D3(BJ) and RPBE (under 1%), and by 0.031 eV in rev-vdW-DF2 (3%). In the 38 quickest of 64 cases that were repeated whole, r²SCAN+rVV10's values differed by a median 0.013 eV (1%). But three of those searches ended with another path or site, and had values up to fourfold, or 1.5 eV, apart. RPBE has no dispersion term, so can put a state that dispersion binds, as it does a large adsorbed molecule, far too high. The methods' agreement is therefore also counted without it."], "members": [{"member": "Br* + H* → HBr(g), at an adatom and the nearest rest atom (Si–Br and Si–H)", "r²SCAN+rVV10": 2.74, "HSE06-D3(BJ)": 2.82, "rev-vdW-DF2": 2.5, "RPBE": 2.29}, {"member": "CH₃* + H* → CH₄(g), at an adatom and the nearest rest atom (Si–CH₃ and Si–H)", "r²SCAN+rVV10": 1.56, "HSE06-D3(BJ)": 1.64, "rev-vdW-DF2": 1.33, "RPBE": 1.12}], "agreement": {"margin": 0.03, "all methods but RPBE": {"on_each_member's_sign": {"agree": 2, "disagree": 0}, "on_each_pair's_order": {"agree": 1, "disagree": 0}}, "all methods": {"on_each_member's_sign": {"agree": 2, "disagree": 0}, "on_each_pair's_order": {"agree": 1, "disagree": 0}}, "HSE06-D3(BJ) against r²SCAN+rVV10": {"on_each_member's_sign": {"agree": 2, "disagree": 0}, "on_each_pair's_order": {"agree": 1, "disagree": 0}, "mean_difference": 0.08, "mean_absolute_difference_as_percent_of_the_mean_size": 3.7, "mean_absolute_difference_in_changes_between_members_as_percent_of_their_mean_size": 0.0}, "rev-vdW-DF2 against r²SCAN+rVV10": {"on_each_member's_sign": {"agree": 2, "disagree": 0}, "on_each_pair's_order": {"agree": 1, "disagree": 0}, "mean_difference": -0.235, "mean_absolute_difference_as_percent_of_the_mean_size": 10.9, "mean_absolute_difference_in_changes_between_members_as_percent_of_their_mean_size": 0.8}, "RPBE against r²SCAN+rVV10": {"on_each_member's_sign": {"agree": 2, "disagree": 0}, "on_each_pair's_order": {"agree": 1, "disagree": 0}, "mean_difference": -0.445, "mean_absolute_difference_as_percent_of_the_mean_size": 20.7, "mean_absolute_difference_in_changes_between_members_as_percent_of_their_mean_size": 0.8}}}]}